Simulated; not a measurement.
{"formula": "FrK4Cl5", "space_group": "Immm", "property": "band gap", "method": {"name": "HSE06, without phonons or spin–orbit coupling, but for the values that name the coupling", "program": "dft"}, "notes": ["The change that spin–orbit coupling makes to the gap is from HSE06 made self-consistent with it.", "Coordinates of k are in the reciprocal axes of the conventional cell.", "The remaining notes are on the crystal's structure and ground state.", "Nearly all the compounds of Fr from which the hull is built are copies of like elements' compounds, so a missing competing phase is likelier than usual."], "values": {"band_gap_eV": 5.89, "gap_type": "indirect", "valence_top_at": "zone-boundary point k = (0.5, 0, 0.5)", "conduction_bottom_at": "Γ", "least_direct_gap_eV": 5.92, "least_direct_gap_at": "Γ", "band_gap_with_spin_orbit_eV": 5.7, "least_direct_gap_with_spin_orbit_eV": 5.75}, "structure": {"cell": {"a": 4.483, "b": 6.515, "c": 22.828}, "sites": [["Fr", "2a", 0, 0, 0], ["K", "4i", 0, 0, 0.207], ["K", "4i", 0, 0, 0.3971], ["Cl", "2d", 0.5, 0, 0.5], ["Cl", "4j", 0.5, 0, 0.1152], ["Cl", "4j", 0.5, 0, 0.3026]], "relaxed_in": "r²SCAN+rVV10", "starting_structure": "a guess, made by putting other elements into another crystal's structure, with its cell estimated from like compounds, by learned potentials and a fit to DFT's volumes"}, "ground_state": {"method": "r²SCAN+rVV10", "program": "dft", "energy_above_hull_meV_per_atom": 37, "band_gap_eV": 5.11, "band_gap_with_spin_orbit_eV": 4.96, "magnetic_order": "none"}, "notes_on_the_results": {"on_the_method": {"known_error": "In our tests on ten ionic halides to which it gave 4 to 6 eV, HSE06 was 1.1 to 2.6 eV narrower than the measured band gap."}}, "run_times": {"this_property": ["HSE06 single point with band energies, 2 runs (10 atoms, 15 k-points): 7 s (bands at 5 k-points) and 8 s (bands at 1 k-point) on 16 vCPUs.", "HSE06+SOC single point with band energies (10 atoms, 15 k-points, bands at 1 k-point): 3.1 min on 32 vCPUs (Intel Xeon).", "Together these used 1.7 vCPU-hours."]}}